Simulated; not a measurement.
{"series": "on α-cristobalite SiO₂(101) with 4.9 single silanols per nm²: first SiCl₃L binds at O–H and loses Cl as HCl; and in this step NH₃ replaces the grafted group's L with NH₂, releasing HL", "what_changes": "the ligand L", "about": "These values are gathered from the members' own records, and the series may have further members that aren't given here. A pair of members is compared in the methods that have both. The methods disagree on it if two put it in opposite orders, each by more than any stated margin, and it's otherwise too close to tell if one is within that margin. Signs are counted likewise. A percentage is null where the mean size is within the margin. Agreement between methods doesn't show that they're right.", "quantities": [{"quantity": "the barrier from the lowest earlier minimum on the surface to the saddle, in eV", "methods_and_checks": ["Plane-wave PAW DFT on slabs in VASP 6.6.1, with no zero-point terms. A learned potential proposed the structures, r²SCAN+rVV10 converged them, and any other method is a single point on those. This sort of step missed our check against measurements. Against 4 measured apparent activation energies, of silanes with silica's OH and of water with Al–CH₃, with zero-point terms added, r²SCAN+rVV10 was off by 0.27 eV on average (31% of their mean size), and too low in 2. On the same structures the error was 0.26 eV (30%) in HSE06-D3(BJ), 0.28 eV (33%) in rev-vdW-DF2, 0.48 eV (56%) in RPBE. Of 5 differences over 0.3 eV between those cases, r²SCAN+rVV10 had the right sign in 3, and was off by 0.45 eV (55%) on average. One reference was measured in supercritical CO₂, and one is our slope through two measured rates. No barrier of a metal precursor, or on a nitride, was checked. As a rough test of energies, one molecule's ligand exchanges in r²SCAN+rVV10 released this share of a whole cycle's measured heat, which includes the film's condensation: 72% for Al₂O₃. These checks, and any counts of repeated searches, are from calculations in our DFT code, another code. On our DFT code's structures for 81 cases, VASP's barriers and energies differed from that code's by a mean 0.016 eV in r²SCAN+rVV10 (1.4% of their mean size), by 0.009 eV or less in HSE06-D3(BJ) and RPBE (under 1%), and by 0.031 eV in rev-vdW-DF2 (3%). In the 38 quickest of 64 cases that were repeated whole, r²SCAN+rVV10's values differed by a median 0.013 eV (1%). But three of those searches ended with another path or site, and had values up to fourfold, or 1.5 eV, apart. RPBE has no dispersion term, so can put a state that dispersion binds, as it does a large adsorbed molecule, far too high. The methods' agreement is therefore also counted without it. A value “on a cluster” is a hybrid's on the slab, corrected to the named method on a cluster that is cut from it, and so isn't independent of that hybrid's."], "members": [{"member": "H", "r²SCAN+rVV10": 1.44, "CCSD(T) on a cluster": 1.7, "HSE06-D3(BJ)": 1.5, "rev-vdW-DF2": 1.36, "RPBE": 1.34, "ωB97M-V on a cluster": 1.68}, {"member": "SiCl₃", "note": "Its own record lists a doubt.", "r²SCAN+rVV10": 1.37, "CCSD(T) on a cluster": 1.4, "HSE06-D3(BJ)": 1.34, "rev-vdW-DF2": 1.25, "RPBE": 1.26, "ωB97M-V on a cluster": 1.29}], "agreement": {"margin": 0.03, "all methods but CCSD(T) on a cluster and RPBE and ωB97M-V on a cluster": {"on_each_member's_sign": {"agree": 2, "disagree": 0}, "on_each_pair's_order": {"agree": 1, "disagree": 0}}, "all methods": {"on_each_member's_sign": {"agree": 2, "disagree": 0}, "on_each_pair's_order": {"agree": 1, "disagree": 0}}, "HSE06-D3(BJ) against r²SCAN+rVV10": {"on_each_member's_sign": {"agree": 2, "disagree": 0}, "on_each_pair's_order": {"agree": 1, "disagree": 0}, "mean_difference": 0.015, "mean_absolute_difference_as_percent_of_the_mean_size": 3.2, "mean_absolute_difference_in_changes_between_members_as_percent_of_their_mean_size": 128.6}, "rev-vdW-DF2 against r²SCAN+rVV10": {"on_each_member's_sign": {"agree": 2, "disagree": 0}, "on_each_pair's_order": {"agree": 1, "disagree": 0}, "mean_difference": -0.1, "mean_absolute_difference_as_percent_of_the_mean_size": 7.1, "mean_absolute_difference_in_changes_between_members_as_percent_of_their_mean_size": 57.1}, "CCSD(T) on a cluster against r²SCAN+rVV10": {"on_each_member's_sign": {"agree": 2, "disagree": 0}, "on_each_pair's_order": {"agree": 1, "disagree": 0}, "mean_difference": 0.145, "mean_absolute_difference_as_percent_of_the_mean_size": 10.3, "mean_absolute_difference_in_changes_between_members_as_percent_of_their_mean_size": 328.6}, "RPBE against r²SCAN+rVV10": {"on_each_member's_sign": {"agree": 2, "disagree": 0}, "on_each_pair's_order": {"agree": 1, "disagree": 0}, "mean_difference": -0.105, "mean_absolute_difference_as_percent_of_the_mean_size": 7.5, "mean_absolute_difference_in_changes_between_members_as_percent_of_their_mean_size": 14.3}, "ωB97M-V on a cluster against r²SCAN+rVV10": {"on_each_member's_sign": {"agree": 2, "disagree": 0}, "on_each_pair's_order": {"agree": 1, "disagree": 0}, "mean_difference": 0.08, "mean_absolute_difference_as_percent_of_the_mean_size": 11.4, "mean_absolute_difference_in_changes_between_members_as_percent_of_their_mean_size": 457.1}}}, {"quantity": "the largest rise on the whole way from the reactants to the products, any desorption included, in eV", "methods_and_checks": ["Plane-wave PAW DFT on slabs in VASP 6.6.1, with no zero-point terms. A learned potential proposed the structures, r²SCAN+rVV10 converged them, and any other method is a single point on those. This sort of step missed our check against measurements. Against 4 measured apparent activation energies, of silanes with silica's OH and of water with Al–CH₃, with zero-point terms added, r²SCAN+rVV10 was off by 0.27 eV on average (31% of their mean size), and too low in 2. On the same structures the error was 0.26 eV (30%) in HSE06-D3(BJ), 0.28 eV (33%) in rev-vdW-DF2, 0.48 eV (56%) in RPBE. Of 5 differences over 0.3 eV between those cases, r²SCAN+rVV10 had the right sign in 3, and was off by 0.45 eV (55%) on average. One reference was measured in supercritical CO₂, and one is our slope through two measured rates. No barrier of a metal precursor, or on a nitride, was checked. As a rough test of energies, one molecule's ligand exchanges in r²SCAN+rVV10 released this share of a whole cycle's measured heat, which includes the film's condensation: 72% for Al₂O₃. These checks, and any counts of repeated searches, are from calculations in our DFT code, another code. On our DFT code's structures for 81 cases, VASP's barriers and energies differed from that code's by a mean 0.016 eV in r²SCAN+rVV10 (1.4% of their mean size), by 0.009 eV or less in HSE06-D3(BJ) and RPBE (under 1%), and by 0.031 eV in rev-vdW-DF2 (3%). In the 38 quickest of 64 cases that were repeated whole, r²SCAN+rVV10's values differed by a median 0.013 eV (1%). But three of those searches ended with another path or site, and had values up to fourfold, or 1.5 eV, apart. RPBE has no dispersion term, so can put a state that dispersion binds, as it does a large adsorbed molecule, far too high. The methods' agreement is therefore also counted without it. A value “on a cluster” is a hybrid's on the slab, corrected to the named method on a cluster that is cut from it, and so isn't independent of that hybrid's."], "members": [{"member": "H", "r²SCAN+rVV10": 1.44, "CCSD(T) on a cluster": 1.7, "HSE06-D3(BJ)": 1.5, "rev-vdW-DF2": 1.36, "RPBE": 1.34, "ωB97M-V on a cluster": 1.68}, {"member": "SiCl₃", "note": "Its own record lists a doubt.", "r²SCAN+rVV10": 1.37, "CCSD(T) on a cluster": 1.4, "HSE06-D3(BJ)": 1.34, "rev-vdW-DF2": 1.25, "RPBE": 1.26, "ωB97M-V on a cluster": 1.29}], "agreement": {"margin": 0.03, "all methods but CCSD(T) on a cluster and RPBE and ωB97M-V on a cluster": {"on_each_member's_sign": {"agree": 2, "disagree": 0}, "on_each_pair's_order": {"agree": 1, "disagree": 0}}, "all methods": {"on_each_member's_sign": {"agree": 2, "disagree": 0}, "on_each_pair's_order": {"agree": 1, "disagree": 0}}, "HSE06-D3(BJ) against r²SCAN+rVV10": {"on_each_member's_sign": {"agree": 2, "disagree": 0}, "on_each_pair's_order": {"agree": 1, "disagree": 0}, "mean_difference": 0.015, "mean_absolute_difference_as_percent_of_the_mean_size": 3.2, "mean_absolute_difference_in_changes_between_members_as_percent_of_their_mean_size": 128.6}, "rev-vdW-DF2 against r²SCAN+rVV10": {"on_each_member's_sign": {"agree": 2, "disagree": 0}, "on_each_pair's_order": {"agree": 1, "disagree": 0}, "mean_difference": -0.1, "mean_absolute_difference_as_percent_of_the_mean_size": 7.1, "mean_absolute_difference_in_changes_between_members_as_percent_of_their_mean_size": 57.1}, "CCSD(T) on a cluster against r²SCAN+rVV10": {"on_each_member's_sign": {"agree": 2, "disagree": 0}, "on_each_pair's_order": {"agree": 1, "disagree": 0}, "mean_difference": 0.145, "mean_absolute_difference_as_percent_of_the_mean_size": 10.3, "mean_absolute_difference_in_changes_between_members_as_percent_of_their_mean_size": 328.6}, "RPBE against r²SCAN+rVV10": {"on_each_member's_sign": {"agree": 2, "disagree": 0}, "on_each_pair's_order": {"agree": 1, "disagree": 0}, "mean_difference": -0.105, "mean_absolute_difference_as_percent_of_the_mean_size": 7.5, "mean_absolute_difference_in_changes_between_members_as_percent_of_their_mean_size": 14.3}, "ωB97M-V on a cluster against r²SCAN+rVV10": {"on_each_member's_sign": {"agree": 2, "disagree": 0}, "on_each_pair's_order": {"agree": 1, "disagree": 0}, "mean_difference": 0.08, "mean_absolute_difference_as_percent_of_the_mean_size": 11.4, "mean_absolute_difference_in_changes_between_members_as_percent_of_their_mean_size": 457.1}}}, {"quantity": "the saddle's energy from the gas, in eV", "methods_and_checks": ["Plane-wave PAW DFT on slabs in VASP 6.6.1, with no zero-point terms. A learned potential proposed the structures, r²SCAN+rVV10 converged them, and any other method is a single point on those. This sort of step missed our check against measurements. Against 4 measured apparent activation energies, of silanes with silica's OH and of water with Al–CH₃, with zero-point terms added, r²SCAN+rVV10 was off by 0.27 eV on average (31% of their mean size), and too low in 2. On the same structures the error was 0.26 eV (30%) in HSE06-D3(BJ), 0.28 eV (33%) in rev-vdW-DF2, 0.48 eV (56%) in RPBE. Of 5 differences over 0.3 eV between those cases, r²SCAN+rVV10 had the right sign in 3, and was off by 0.45 eV (55%) on average. One reference was measured in supercritical CO₂, and one is our slope through two measured rates. No barrier of a metal precursor, or on a nitride, was checked. As a rough test of energies, one molecule's ligand exchanges in r²SCAN+rVV10 released this share of a whole cycle's measured heat, which includes the film's condensation: 72% for Al₂O₃. These checks, and any counts of repeated searches, are from calculations in our DFT code, another code. On our DFT code's structures for 81 cases, VASP's barriers and energies differed from that code's by a mean 0.016 eV in r²SCAN+rVV10 (1.4% of their mean size), by 0.009 eV or less in HSE06-D3(BJ) and RPBE (under 1%), and by 0.031 eV in rev-vdW-DF2 (3%). In the 38 quickest of 64 cases that were repeated whole, r²SCAN+rVV10's values differed by a median 0.013 eV (1%). But three of those searches ended with another path or site, and had values up to fourfold, or 1.5 eV, apart. RPBE has no dispersion term, so can put a state that dispersion binds, as it does a large adsorbed molecule, far too high. The methods' agreement is therefore also counted without it. A value “on a cluster” is a hybrid's on the slab, corrected to the named method on a cluster that is cut from it, and so isn't independent of that hybrid's."], "members": [{"member": "H", "r²SCAN+rVV10": 0.69, "CCSD(T) on a cluster": 1.08, "HSE06-D3(BJ)": 0.78, "rev-vdW-DF2": 0.69, "RPBE": 1.24, "ωB97M-V on a cluster": 0.99}, {"member": "SiCl₃", "note": "Its own record lists a doubt.", "r²SCAN+rVV10": 0.47, "CCSD(T) on a cluster": 0.58, "HSE06-D3(BJ)": 0.44, "rev-vdW-DF2": 0.39, "RPBE": 0.97, "ωB97M-V on a cluster": 0.38}], "agreement": {"margin": 0.03, "all methods but CCSD(T) on a cluster and RPBE and ωB97M-V on a cluster": {"on_each_member's_sign": {"agree": 2, "disagree": 0}, "on_each_pair's_order": {"agree": 1, "disagree": 0}}, "all methods": {"on_each_member's_sign": {"agree": 2, "disagree": 0}, "on_each_pair's_order": {"agree": 1, "disagree": 0}}, "HSE06-D3(BJ) against r²SCAN+rVV10": {"on_each_member's_sign": {"agree": 2, "disagree": 0}, "on_each_pair's_order": {"agree": 1, "disagree": 0}, "mean_difference": 0.03, "mean_absolute_difference_as_percent_of_the_mean_size": 10.3, "mean_absolute_difference_in_changes_between_members_as_percent_of_their_mean_size": 54.5}, "rev-vdW-DF2 against r²SCAN+rVV10": {"on_each_member's_sign": {"agree": 2, "disagree": 0}, "on_each_pair's_order": {"agree": 1, "disagree": 0}, "mean_difference": -0.04, "mean_absolute_difference_as_percent_of_the_mean_size": 6.9, "mean_absolute_difference_in_changes_between_members_as_percent_of_their_mean_size": 36.4}, "CCSD(T) on a cluster against r²SCAN+rVV10": {"on_each_member's_sign": {"agree": 2, "disagree": 0}, "on_each_pair's_order": {"agree": 1, "disagree": 0}, "mean_difference": 0.25, "mean_absolute_difference_as_percent_of_the_mean_size": 43.1, "mean_absolute_difference_in_changes_between_members_as_percent_of_their_mean_size": 127.3}, "RPBE against r²SCAN+rVV10": {"on_each_member's_sign": {"agree": 2, "disagree": 0}, "on_each_pair's_order": {"agree": 1, "disagree": 0}, "mean_difference": 0.525, "mean_absolute_difference_as_percent_of_the_mean_size": 90.5, "mean_absolute_difference_in_changes_between_members_as_percent_of_their_mean_size": 22.7}, "ωB97M-V on a cluster against r²SCAN+rVV10": {"on_each_member's_sign": {"agree": 2, "disagree": 0}, "on_each_pair's_order": {"agree": 1, "disagree": 0}, "mean_difference": 0.105, "mean_absolute_difference_as_percent_of_the_mean_size": 33.6, "mean_absolute_difference_in_changes_between_members_as_percent_of_their_mean_size": 177.3}}}, {"quantity": "the adsorption energy, in eV", "methods_and_checks": ["Plane-wave PAW DFT on slabs in VASP 6.6.1, with no zero-point terms. A learned potential proposed the structures, r²SCAN+rVV10 converged them, and any other method is a single point on those. This sort of step missed our check against measurements. Against 4 measured apparent activation energies, of silanes with silica's OH and of water with Al–CH₃, with zero-point terms added, r²SCAN+rVV10 was off by 0.27 eV on average (31% of their mean size), and too low in 2. On the same structures the error was 0.26 eV (30%) in HSE06-D3(BJ), 0.28 eV (33%) in rev-vdW-DF2, 0.48 eV (56%) in RPBE. Of 5 differences over 0.3 eV between those cases, r²SCAN+rVV10 had the right sign in 3, and was off by 0.45 eV (55%) on average. One reference was measured in supercritical CO₂, and one is our slope through two measured rates. No barrier of a metal precursor, or on a nitride, was checked. As a rough test of energies, one molecule's ligand exchanges in r²SCAN+rVV10 released this share of a whole cycle's measured heat, which includes the film's condensation: 72% for Al₂O₃. These checks, and any counts of repeated searches, are from calculations in our DFT code, another code. On our DFT code's structures for 81 cases, VASP's barriers and energies differed from that code's by a mean 0.016 eV in r²SCAN+rVV10 (1.4% of their mean size), by 0.009 eV or less in HSE06-D3(BJ) and RPBE (under 1%), and by 0.031 eV in rev-vdW-DF2 (3%). In the 38 quickest of 64 cases that were repeated whole, r²SCAN+rVV10's values differed by a median 0.013 eV (1%). But three of those searches ended with another path or site, and had values up to fourfold, or 1.5 eV, apart. RPBE has no dispersion term, so can put a state that dispersion binds, as it does a large adsorbed molecule, far too high. The methods' agreement is therefore also counted without it. A value “on a cluster” is a hybrid's on the slab, corrected to the named method on a cluster that is cut from it, and so isn't independent of that hybrid's."], "members": [{"member": "H", "r²SCAN+rVV10": -0.75, "CCSD(T) on a cluster": -0.63, "HSE06-D3(BJ)": -0.72, "rev-vdW-DF2": -0.66, "RPBE": -0.1, "ωB97M-V on a cluster": -0.69}, {"member": "SiCl₃", "note": "Its own record lists a doubt.", "r²SCAN+rVV10": -0.91, "CCSD(T) on a cluster": -0.82, "HSE06-D3(BJ)": -0.91, "rev-vdW-DF2": -0.85, "RPBE": -0.3, "ωB97M-V on a cluster": -0.91}], "agreement": {"margin": 0.03, "all methods but CCSD(T) on a cluster and RPBE and ωB97M-V on a cluster": {"on_each_member's_sign": {"agree": 2, "disagree": 0}, "on_each_pair's_order": {"agree": 1, "disagree": 0}}, "all methods": {"on_each_member's_sign": {"agree": 2, "disagree": 0}, "on_each_pair's_order": {"agree": 1, "disagree": 0}}, "HSE06-D3(BJ) against r²SCAN+rVV10": {"on_each_member's_sign": {"agree": 2, "disagree": 0}, "on_each_pair's_order": {"agree": 1, "disagree": 0}, "mean_difference": 0.015, "mean_absolute_difference_as_percent_of_the_mean_size": 1.8, "mean_absolute_difference_in_changes_between_members_as_percent_of_their_mean_size": 18.8}, "rev-vdW-DF2 against r²SCAN+rVV10": {"on_each_member's_sign": {"agree": 2, "disagree": 0}, "on_each_pair's_order": {"agree": 1, "disagree": 0}, "mean_difference": 0.075, "mean_absolute_difference_as_percent_of_the_mean_size": 9.0, "mean_absolute_difference_in_changes_between_members_as_percent_of_their_mean_size": 18.7}, "CCSD(T) on a cluster against r²SCAN+rVV10": {"on_each_member's_sign": {"agree": 2, "disagree": 0}, "on_each_pair's_order": {"agree": 1, "disagree": 0}, "mean_difference": 0.105, "mean_absolute_difference_as_percent_of_the_mean_size": 12.7, "mean_absolute_difference_in_changes_between_members_as_percent_of_their_mean_size": 18.7}, "RPBE against r²SCAN+rVV10": {"on_each_member's_sign": {"agree": 2, "disagree": 0}, "on_each_pair's_order": {"agree": 1, "disagree": 0}, "mean_difference": 0.63, "mean_absolute_difference_as_percent_of_the_mean_size": 75.9, "mean_absolute_difference_in_changes_between_members_as_percent_of_their_mean_size": 25.0}, "ωB97M-V on a cluster against r²SCAN+rVV10": {"on_each_member's_sign": {"agree": 2, "disagree": 0}, "on_each_pair's_order": {"agree": 1, "disagree": 0}, "mean_difference": 0.03, "mean_absolute_difference_as_percent_of_the_mean_size": 3.6, "mean_absolute_difference_in_changes_between_members_as_percent_of_their_mean_size": 37.5}}}, {"quantity": "the reaction energy, in eV", "methods_and_checks": ["Plane-wave PAW DFT on slabs in VASP 6.6.1, with no zero-point terms. A learned potential proposed the structures, r²SCAN+rVV10 converged them, and any other method is a single point on those. This sort of step missed our check against measurements. Against 4 measured apparent activation energies, of silanes with silica's OH and of water with Al–CH₃, with zero-point terms added, r²SCAN+rVV10 was off by 0.27 eV on average (31% of their mean size), and too low in 2. On the same structures the error was 0.26 eV (30%) in HSE06-D3(BJ), 0.28 eV (33%) in rev-vdW-DF2, 0.48 eV (56%) in RPBE. Of 5 differences over 0.3 eV between those cases, r²SCAN+rVV10 had the right sign in 3, and was off by 0.45 eV (55%) on average. One reference was measured in supercritical CO₂, and one is our slope through two measured rates. No barrier of a metal precursor, or on a nitride, was checked. As a rough test of energies, one molecule's ligand exchanges in r²SCAN+rVV10 released this share of a whole cycle's measured heat, which includes the film's condensation: 72% for Al₂O₃. These checks, and any counts of repeated searches, are from calculations in our DFT code, another code. On our DFT code's structures for 81 cases, VASP's barriers and energies differed from that code's by a mean 0.016 eV in r²SCAN+rVV10 (1.4% of their mean size), by 0.009 eV or less in HSE06-D3(BJ) and RPBE (under 1%), and by 0.031 eV in rev-vdW-DF2 (3%). In the 38 quickest of 64 cases that were repeated whole, r²SCAN+rVV10's values differed by a median 0.013 eV (1%). But three of those searches ended with another path or site, and had values up to fourfold, or 1.5 eV, apart. RPBE has no dispersion term, so can put a state that dispersion binds, as it does a large adsorbed molecule, far too high. The methods' agreement is therefore also counted without it. A value “on a cluster” is a hybrid's on the slab, corrected to the named method on a cluster that is cut from it, and so isn't independent of that hybrid's."], "members": [{"member": "H", "r²SCAN+rVV10": -0.9, "HSE06-D3(BJ)": -0.8, "rev-vdW-DF2": -0.85, "RPBE": -0.57}, {"member": "SiCl₃", "note": "Its own record lists a doubt.", "r²SCAN+rVV10": -0.87, "HSE06-D3(BJ)": -0.68, "rev-vdW-DF2": -0.75, "RPBE": -1.05}], "agreement": {"margin": 0.03, "all methods but RPBE": {"on_each_member's_sign": {"agree": 2, "disagree": 0}, "on_each_pair's_order": {"agree": 0, "disagree": 0, "too_close_to_tell": 1}}, "all methods": {"on_each_member's_sign": {"agree": 2, "disagree": 0}, "on_each_pair's_order": {"agree": 0, "disagree": 1}}, "HSE06-D3(BJ) against r²SCAN+rVV10": {"on_each_member's_sign": {"agree": 2, "disagree": 0}, "on_each_pair's_order": {"agree": 0, "disagree": 0, "too_close_to_tell": 1}, "mean_difference": 0.145, "mean_absolute_difference_as_percent_of_the_mean_size": 16.4, "mean_absolute_difference_in_changes_between_members_as_percent_of_their_mean_size": 300.0}, "rev-vdW-DF2 against r²SCAN+rVV10": {"on_each_member's_sign": {"agree": 2, "disagree": 0}, "on_each_pair's_order": {"agree": 0, "disagree": 0, "too_close_to_tell": 1}, "mean_difference": 0.085, "mean_absolute_difference_as_percent_of_the_mean_size": 9.6, "mean_absolute_difference_in_changes_between_members_as_percent_of_their_mean_size": 233.3}, "RPBE against r²SCAN+rVV10": {"on_each_member's_sign": {"agree": 2, "disagree": 0}, "on_each_pair's_order": {"agree": 0, "disagree": 0, "too_close_to_tell": 1}, "mean_difference": 0.075, "mean_absolute_difference_as_percent_of_the_mean_size": 28.8, "mean_absolute_difference_in_changes_between_members_as_percent_of_their_mean_size": 1700.0}}}]}